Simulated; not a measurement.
{"material": "amorphous SiO₂/largely crystalline HfO₂ with an oxide layer of Ra", "family": "dipole layers between amorphous silica and largely crystalline hafnia", "design": {"dopant": "Ra", "codopant": null, "share": 50}, "added_cations_1e14_per_cm2": {"Ra": 7.26}, "method": "Learned potentials made this structure. NEP89 quenched the two films, and PET-MAD relaxed them, and then, with every mass set to 25 u, melted the middle of the stack at 5000 K, held it at 3200 K for 4.5 ps, cooled it to 1400 K in 9 ps and then to 100 K, and relaxed it. r²SCAN at 500 eV (PAW, Γ point, dipole correction) then relaxed it for up to 12 steps, towards 0.12 eV/Å. Atoms tagged 0 stayed where the potentials put them, and those tagged 2 moved as one body. The undoped stacks' and crystalline oxides' values were calculated beforehand in the DFT code, with the same PAW files. A threshold shift is the vacuum step of a blank, which is the same stack with a layer of HfO₂, less this stack's.", "check_against_measurements": "This method missed its check: for six elements, differences between mean shifts were 0.32 V off, where 0.25 was allowed and predicting no change gives 0.44. That supports a large change's direction, and not its size. The other quantities are unchecked. No measured shift was compared for Ra.", "limits": "There is no silicon channel, gate metal or fixed charge, and the layer was put at the interface by hand. The potentials have no explicit long-range electrostatics. PET-MAD's energies favour large dipoles more than r²SCAN's do, so it probably exaggerates differences between layers. The slab's free faces can set its gap. The melt's height is fixed by an assumed volume for each oxide, which the added thickness mostly repeats.", "note": "This is one small glass. Its step scatters from glass to glass by 0.6 to 1.2 V, depending on the layer, so only the mean of many is a prediction. A state's shares are as the DFT code divides it among the atoms, and another division would give other shares.", "zero_of_the_shifts": "The blank only adds HfO₂ to HfO₂, which should shift nothing, yet its vacuum step lies 0.26 ± 0.05 V from that of the stack with no layer, for an unknown cause. So the zero of these shifts is unsure by about that much, and those from the blank were mostly more negative than the measured ones.", "threshold_shift_of_all_cells_V": {"mean": -1.057, "standard_error": 0.083, "cells": 127, "mean_from_the_stack_with_no_layer": -0.793}, "r2SCAN": {"vacuum_step_hafnia_less_silica_eV": 0.205, "slab_gap_eV": 3.232, "highest_filled_state_shares": {"O": 0.88, "Si": 0.0, "Hf": 0.0, "Ra": 0.12}, "lowest_empty_state_shares": {"O": 0.59, "Si": 0.09, "Hf": 0.04, "Ra": 0.28}, "threshold_shift_V": -2.046, "largest_force_left_eV_per_angstrom": 0.778, "dopants": {"Ra": {"effective_coordination_number": 5.99, "oxygen_bond_angstrom": 2.793, "share_of_its_oxygens_on_Si": 0.67, "share_of_its_oxygens_on_Hf": 0.38}}, "Si_O_Si_bridges": 42, "oxygens_on_one_Si": 12, "O_O_bonds": 0}, "structure_from_the_learned_potentials": {"cell_angstrom": [10.5, 10.5, 30.0], "elements": "O Si O Si O O Si Si O Si O Si O O O O Si O O O O Si Si O O O Si O O O O O Si O O O O Si O O O O Si O O Si Si Si O O O Si O O Si O O O O O O Si Si O O O O O Si Si Si Si O Hf O O Hf O O O Hf Hf O O O Hf O Hf O Hf O O Hf O O O O Hf O O O O O Hf Hf O O Hf Hf O O Hf Hf O Hf O O Hf O O O O O O O O Hf O Hf O Hf O O O O O O Hf O O O Hf Hf Hf Ra Ra O O O O Ra Ra Ra Ra O O Ra Ra O O", "tags": "0011100001111100010101111001100101010111011010111111001101100000000000111122222221121211112122221211111121212222222221211112222111221212111121111111111111111111", "positions_angstrom": [[10.264, 2.8, 5.414], [2.263, 7.018, 6.958], [0.878, 5.581, 15.03], [6.859, 2.384, 11.234], [4.079, 8.766, 9.794], [3.798, 2.827, 8.203], [10.419, 5.594, 7.454], [8.931, 3.667, 5.923], [3.517, 6.931, 5.955], [1.349, 4.067, 14.783], [4.597, 4.689, 12.991], [4.156, 2.421, 9.757], [9.714, 1.892, 12.65], [3.906, 0.81, 9.901], [2.628, 7.058, 8.539], [5.298, 7.05, 7.779], [6.586, 6.3, 8.371], [6.356, 2.118, 12.744], [7.691, 7.498, 8.436], [8.918, 6.21, 10.455], [1.378, 5.684, 6.775], [5.361, 1.438, 13.868], [0.929, 9.847, 15.382], [9.662, 2.583, 10.018], [0.098, 0.301, 10.847], [4.754, 1.205, 6.262], [3.985, 2.627, 6.599], [5.947, 9.953, 10.996], [0.735, 0.738, 14.406], [5.816, 10.239, 8.232], [1.142, 0.468, 6.044], [2.534, 9.754, 15.448], [9.658, 3.0, 8.484], [3.89, 2.138, 13.337], [2.437, 2.69, 6.05], [2.246, 3.407, 15.911], [10.167, 6.987, 8.23], [7.566, 5.436, 11.074], [3.345, 3.179, 10.981], [7.339, 6.087, 12.497], [7.506, 3.908, 5.136], [1.52, 8.62, 10.523], [5.056, 10.088, 9.721], [3.308, 9.922, 7.354], [7.899, 1.168, 10.935], [5.055, 7.336, 6.192], [0.382, 9.558, 9.841], [9.037, 7.356, 9.293], [6.425, 5.787, 9.919], [5.746, 2.584, 10.082], [9.47, 8.776, 9.909], [3.523, 3.607, 12.611], [1.452, 8.335, 6.45], [1.031, 9.946, 8.451], [2.869, 7.722, 9.99], [8.792, 1.272, 15.209], [5.306, 8.948, 5.968], [3.086, 6.855, 11.3], [2.002, 3.929, 13.216], [5.923, 6.235, 5.326], [10.247, 4.506, 8.636], [1.723, 9.815, 7.029], [6.281, 4.722, 5.898], [6.855, 5.044, 7.387], [4.933, 3.802, 5.97], [8.547, 2.899, 7.305], [9.44, 5.187, 6.232], [0.447, 2.175, 7.899], [0.943, 2.064, 6.329], [4.836, 10.209, 6.927], [9.974, 1.766, 14.25], [9.466, 1.452, 11.127], [2.731, 5.408, 19.135], [0.682, 9.295, 19.541], [0.649, 6.389, 24.8], [0.644, 8.83, 24.862], [9.398, 2.442, 24.439], [2.394, 6.438, 22.842], [4.144, 6.388, 24.799], [2.396, 1.19, 22.858], [2.394, 7.684, 24.431], [4.205, 4.066, 19.639], [7.655, 9.818, 17.397], [9.395, 9.163, 23.049], [2.433, 0.099, 19.228], [5.897, 2.442, 24.439], [4.162, 2.602, 21.098], [5.877, 1.471, 20.719], [9.021, 5.43, 18.971], [2.329, 6.613, 20.692], [5.892, 6.442, 22.841], [0.643, 0.029, 21.181], [0.648, 5.025, 23.323], [2.395, 3.908, 23.042], [7.646, 8.831, 24.864], [0.646, 3.587, 24.858], [7.627, 0.037, 21.128], [9.395, 7.686, 24.432], [7.767, 2.575, 20.756], [5.799, 8.127, 19.083], [7.64, 7.784, 20.848], [5.891, 5.324, 19.151], [2.837, 2.699, 18.975], [9.408, 6.593, 20.656], [4.146, 10.277, 23.34], [0.571, 2.509, 20.481], [9.398, 6.438, 22.845], [8.879, 0.852, 17.206], [7.647, 10.278, 23.342], [5.897, 3.913, 23.044], [7.647, 1.145, 24.817], [2.396, 2.44, 24.44], [0.646, 10.277, 23.34], [9.399, 3.908, 23.04], [7.649, 5.025, 23.321], [0.649, 1.143, 24.816], [4.144, 8.829, 24.86], [9.455, 1.444, 20.826], [4.147, 1.143, 24.815], [5.81, 2.823, 19.118], [4.199, 5.305, 21.233], [7.658, 3.822, 11.244], [8.557, 2.683, 18.0], [5.897, 9.167, 23.052], [7.649, 3.587, 24.854], [5.896, 1.194, 22.858], [5.895, 7.685, 24.431], [2.379, 8.136, 19.125], [7.558, 9.3, 19.487], [9.458, 0.271, 19.161], [4.145, 5.024, 23.323], [2.395, 9.163, 23.049], [7.622, 5.247, 21.145], [9.397, 1.189, 22.859], [0.611, 7.856, 20.907], [7.644, 6.39, 24.795], [5.723, 0.082, 19.256], [2.395, 1.536, 20.688], [0.612, 5.382, 21.102], [4.111, 0.081, 21.236], [4.145, 3.586, 24.856], [7.537, 4.036, 19.36], [4.079, 9.26, 19.734], [5.909, 6.667, 20.712], [5.488, 7.883, 12.395], [0.77, 6.66, 12.706], [4.133, 7.786, 21.04], [6.854, 7.057, 15.455], [0.152, 10.241, 16.803], [5.089, 10.354, 13.857], [6.657, 4.548, 14.65], [2.621, 0.024, 12.59], [9.254, 7.297, 16.436], [5.408, 8.703, 16.321], [9.419, 8.204, 19.057], [0.234, 8.616, 14.601], [0.721, 4.04, 18.255], [3.574, 1.466, 16.777], [5.688, 2.072, 15.293], [10.393, 3.258, 14.715]]}, "structure_after_r2SCAN": {"cell_angstrom": [10.5, 10.5, 30.0], "elements": "O Si O Si O O Si Si O Si O Si O O O O Si O O O O Si Si O O O Si O O O O O Si O O O O Si O O O O Si O O Si Si Si O O O Si O O Si O O O O O O Si Si O O O O O Si Si Si Si O Hf O O Hf O O O Hf Hf O O O Hf O Hf O Hf O O Hf O O O O Hf O O O O O Hf Hf O O Hf Hf O O Hf Hf O Hf O O Hf O O O O O O O O Hf O Hf O Hf O O O O O O Hf O O O Hf Hf Hf Ra Ra O O O O Ra Ra Ra Ra O O Ra Ra O O", "tags": "0011100001111100010101111001100101010111011010111111001101100000000000111122222221121211112122221211111121212222222221211112222111221212111121111111111111111111", "positions_angstrom": [[10.264, 2.8, 5.414], [2.263, 7.018, 6.958], [1.216, 6.265, 14.674], [6.836, 2.409, 11.29], [4.081, 8.762, 9.806], [3.798, 2.827, 8.203], [10.419, 5.594, 7.454], [8.931, 3.667, 5.923], [3.517, 6.931, 5.955], [1.599, 4.737, 14.526], [4.76, 4.783, 12.656], [4.262, 2.391, 9.738], [10.198, 2.183, 12.558], [4.007, 0.792, 9.948], [2.628, 7.058, 8.539], [5.298, 7.05, 7.779], [6.586, 6.3, 8.371], [6.05, 2.093, 12.642], [7.691, 7.498, 8.436], [8.913, 6.121, 10.34], [1.378, 5.684, 6.775], [5.068, 1.448, 13.765], [0.328, 10.238, 15.385], [9.465, 2.58, 9.971], [0.035, 0.364, 10.779], [4.754, 1.205, 6.262], [3.985, 2.627, 6.599], [6.162, 9.817, 10.902], [0.629, 1.343, 14.793], [5.816, 10.239, 8.232], [1.142, 0.468, 6.044], [1.842, 9.891, 15.832], [9.658, 3.0, 8.484], [3.698, 2.391, 13.403], [2.437, 2.69, 6.05], [2.541, 4.249, 15.672], [10.167, 6.987, 8.23], [7.562, 5.468, 11.086], [3.419, 3.181, 10.895], [7.561, 6.234, 12.466], [7.506, 3.908, 5.136], [1.544, 8.746, 10.559], [5.129, 10.033, 9.758], [3.308, 9.922, 7.354], [7.979, 1.23, 11.352], [5.055, 7.336, 6.192], [0.375, 9.59, 9.84], [9.03, 7.343, 9.279], [6.42, 5.781, 9.917], [5.885, 2.544, 9.979], [9.51, 8.726, 9.948], [3.551, 3.8, 12.454], [1.452, 8.335, 6.45], [1.031, 9.946, 8.451], [2.853, 7.75, 10.012], [8.611, 2.196, 14.812], [5.306, 8.948, 5.968], [2.933, 6.808, 11.257], [2.09, 4.344, 12.965], [5.923, 6.235, 5.326], [10.247, 4.506, 8.636], [1.723, 9.815, 7.029], [6.281, 4.722, 5.898], [6.855, 5.044, 7.387], [4.933, 3.802, 5.97], [8.547, 2.899, 7.305], [9.44, 5.187, 6.232], [0.447, 2.175, 7.899], [0.943, 2.064, 6.329], [4.836, 10.209, 6.927], [10.073, 2.428, 14.196], [9.526, 1.576, 11.221], [1.432, 6.138, 18.359], [-0.619, 10.024, 18.71], [-0.679, 7.09, 24.038], [-0.684, 9.531, 24.1], [8.07, 3.143, 23.677], [1.067, 7.139, 22.08], [2.816, 7.088, 24.037], [1.068, 1.891, 22.096], [1.067, 8.385, 23.669], [2.87, 4.759, 18.832], [6.449, 10.27, 16.635], [8.067, 9.864, 22.287], [1.13, 0.796, 18.537], [4.57, 3.143, 23.678], [2.868, 3.314, 20.337], [4.581, 2.18, 19.975], [7.749, 6.112, 18.196], [0.989, 7.307, 19.935], [4.564, 7.143, 22.079], [-0.74, 0.725, 20.4], [-0.68, 5.726, 22.562], [1.068, 4.609, 22.28], [6.319, 9.532, 24.102], [-0.682, 4.288, 24.096], [6.31, 0.734, 20.393], [8.068, 8.387, 23.67], [6.463, 3.283, 19.976], [4.468, 8.817, 18.432], [6.31, 8.46, 20.129], [4.581, 6.066, 18.333], [1.531, 3.368, 18.25], [8.105, 7.299, 19.891], [2.818, 10.978, 22.578], [-0.765, 3.209, 19.673], [8.071, 7.139, 22.083], [7.43, 1.521, 16.403], [6.319, 10.979, 22.58], [4.57, 4.614, 22.283], [6.319, 1.846, 24.055], [1.068, 3.141, 23.678], [-0.682, 10.978, 22.578], [8.072, 4.609, 22.278], [6.321, 5.726, 22.559], [-0.679, 1.844, 24.054], [2.816, 9.53, 24.098], [8.149, 2.138, 20.054], [2.819, 1.844, 24.053], [4.504, 3.533, 18.343], [2.9, 5.982, 20.465], [7.603, 3.865, 11.394], [7.172, 3.406, 17.179], [4.569, 9.868, 22.29], [6.322, 4.288, 24.092], [4.569, 1.895, 22.096], [4.567, 8.386, 23.669], [1.074, 8.827, 18.445], [6.266, 9.975, 18.723], [8.022, 1.025, 18.358], [2.818, 5.725, 22.561], [1.067, 9.864, 22.287], [6.273, 5.93, 20.381], [8.069, 1.89, 22.097], [-0.708, 8.53, 20.117], [6.316, 7.091, 24.033], [4.423, 0.796, 18.518], [1.067, 2.267, 19.917], [-0.704, 6.069, 20.377], [2.814, 0.788, 20.496], [2.817, 4.286, 24.094], [6.236, 4.774, 18.602], [2.739, 9.953, 19.021], [4.578, 7.364, 19.977], [5.328, 7.723, 12.403], [0.294, 7.053, 12.502], [2.794, 8.485, 20.333], [6.037, 7.005, 14.934], [-0.854, 10.415, 16.549], [4.547, 10.441, 13.728], [6.598, 4.564, 14.46], [2.184, 0.266, 12.656], [8.127, 8.161, 15.843], [3.777, 7.833, 16.076], [8.072, 8.884, 18.407], [-0.198, 9.33, 14.136], [-0.489, 4.701, 17.378], [3.11, 1.882, 16.451], [5.701, 1.938, 15.168], [10.581, 3.93, 14.545]]}, "run_times": ["melt and quench of 2 cells with the learned potential PET-MAD, 64 runs (160 atoms): 1,939 to 7,159 s each on 4 vCPUs (AMD EPYC, Intel Xeon).", "r²SCAN relaxation, 127 runs (160 atoms): 325 to 2,593 s each on 16 vCPUs (AMD EPYC, Intel Xeon).", "HSE06 single point, 4 runs (160 atoms): 514 to 801 s each on 16 vCPUs (AMD EPYC, Intel Xeon)."]}